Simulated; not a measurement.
{"formula": "HfO2", "space_group": "P2_1/c", "property": "point defect", "of": {"defect": "interstitial Si"}, "method": {"name": "HSE06 supercell at one k-point, with the atoms relaxed from where r²SCAN left them after a search in PBEsol, and corrected for its size, with r²SCAN's changes of energy in a larger supercell of 144 atoms", "program": "VASP 6.6.1, with our DFT code for the band gap and the permittivities, and pydefect 0.10.1 for the correction", "known_error": "This sort of defect wasn't checked systematically, but donors' levels deeper than 0.1 eV were 0.3 eV from measured ones on average, and anion vacancies' 0.5 eV; those tests had no larger supercell and no relaxation in the hybrid. This method failed a later check on impurities of many sorts, though it would have passed without the cases in Ge. It missed 11 of 52 measured levels, and we allowed at most a fifth. With each missed one put at a band edge, it was off by 17% of the gap on average, and a guess of mid-gap by 24%. That leaves out 54 more, which it hadn't settled or hadn't been run for. Of the 33 in hosts other than Ge it missed 2, and was off by 9%, against that guess's 24%."}, "notes": ["Charges from +4 to 0 were calculated, in a supercell of 72 atoms whose images lie 9.5 Å apart. There, at one mean-value k-point, away from Γ, VASP relaxed 34 defect structures with PBEsol, and then, with r²SCAN, the best at each charge that the defect held. A relaxation stops, often at its first step in the second functional, once it is predicted to gain under 4 meV more in the first or 8 meV in the second, and that gain is counted. One that runs out of steps may have up to 50 meV left. The size correction (after Kumagai and Oba) uses a static permittivity of 15 to 20 by axis.", "Only its likeliest places were calculated, so a lower one may have been missed. Only the nearest neighbours are listed, so longer bonds may be left out.", "The remaining notes are on the crystal's structure and ground state.", "The gap in r²SCAN is typically 20 to 30% too narrow, by our tests."], "caution": "Some of these results are doubtful; see the notes after them.", "structure": {"cell": {"a": 5.115, "b": 5.181, "c": 5.296, "beta": 99.48}, "sites": [["Hf", "4e", 0.2238, 0.0419, 0.2918], ["O", "4e", 0.0519, 0.7424, 0.5216], ["O", "4e", 0.4302, 0.1667, 0.6556]], "relaxed_in": "r²SCAN", "starting_structure": "a measured one from the Crystallography Open Database"}, "values": {"host_band_gap_eV": 5.72, "stable_charges": [4, 2, 0], "further_charges_may_be_stable": true, "transition_levels": [{"charges": "+4/+2", "above_valence_band_eV": 3.24, "below_conduction_band_eV": 2.48}, {"charges": "+2/0", "above_valence_band_eV": 4.67, "below_conduction_band_eV": 1.05}]}, "ground_state": {"method": "r²SCAN", "program": "our DFT code", "energy_above_hull_meV_per_atom": 0, "magnetic_order": "none"}, "notes_on_the_results": {"notes": ["VASP then relaxed the perfect cell and five of the defect's structures in HSE06, on the same lattice. The perfect cell's atoms moved by up to 0.01 Å, which gained 0.02 eV, and the defect's structures were given the same moves beforehand. The valence-band top is the perfect cell's highest level, moved by r²SCAN's step from its k-point to the true top. The gap of 5.72 eV is HSE06's by our DFT code on r²SCAN's structure, plus the 0.03 eV by which relaxing widened it at the cell's k-point. These values leave out spin–orbit coupling, which hardly changes the ground state's gap.", "With r²SCAN, VASP also relaxed the states that are stable or nearly so in a larger supercell, of 144 atoms whose images lie 12.4 Å apart, and corrected them likewise. That changed their energies by −0.10 eV at +4, −0.07 eV at +3, −0.16 eV at +2, +0.01 eV at +1 and +0.03 eV at 0. HSE06 wasn't run in that cell, and its energies at those charges are given the same changes.", "As the Fermi level rises through the gap, the defect's charge goes from +4 to +2, then 0. (+4/+2) lies 3.24 eV above the valence-band top and 2.48 eV below the conduction-band bottom. It takes more than one electron at once (negative U), and there the charge +3 lies 0.75 eV higher. (+2/0) lies 4.67 eV above the valence-band top and 1.05 eV below the conduction-band bottom. It takes more than one electron at once (negative U), and there the charge +1 lies 0.63 eV higher. No negative state was found to be stable in the gap.", "Counting from the valence-band top, the study from r²SCAN's energies, in HSE06's gap of 5.69 eV on r²SCAN's structure, has (+4/+2) at 3.18 eV; (+2/0) at 4.55 eV.", "At a charge of +2, it has 3 O at 1.67 to 1.71 Å, and one Hf atom has moved 1.6 Å away from it. At a charge of 0, it has 2 O at 1.79 to 1.84 Å. At a charge of +4, it has 5 O at 1.69 to 1.76 Å.", "The defect's own relaxation in HSE06 gained 0.02 eV at +4, 0.02 eV at +3, 0.02 eV at +2, 0.01 eV at +1 and 0.02 eV at 0.", "No run was made at a negative charge, since the search stops where PBEsol shows no level of the defect's own for more electrons, so such a state isn't ruled out.", "HSE06 often makes so wide a gap too narrow, by a few tenths of an eV or, in the widest, by over 2 eV, so levels may lie further from one edge or both than is given, and one just inside the true gap may be missed.", "The functionals r²SCAN and HSE06 agree that this defect can turn positive (a donor level), and that it is stable at a charge of +4, +2 and 0. A level counts here however deep it is, and needn't dope the crystal. Further charges may be stable in each. Of the levels that can be compared, (+2/0) differs most: r²SCAN and HSE06 put it 80% and 82% of the way up their gaps, and differ by 2% of the gap. These results aren't independent: the hybrid starts from r²SCAN's structures and spins and tries no other charge, and r²SCAN takes HSE06's band edges. The defect wasn't calculated in DD-RSH-CAM.", "Across a series of dopants between the atoms in this crystal, r²SCAN, HSE06 and DD-RSH-CAM agree on the trend of the levels that all three give as values. Among 7 dopants, 33 pairs of those levels have the same charges and lie at least 5% of the gap apart in some functional, and all three put 33 of these pairs in the same order. That leaves out any level that one of them doesn't settle, on which they may agree less. On whether a dopant can turn positive, negative, both or neither anywhere in the gap, they agree for 6 of the 6 whose stable charges all three give."]}, "run_times": {"this_property": ["Our DFT code, r²SCAN single point (12 atoms, 72 k-points): 15 s on 4 vCPUs (Intel Xeon).", "Our DFT code, HSE06 single point with band energies (12 atoms, 40 k-points, bands at 5 k-points): 63 s on 16 vCPUs (Intel Xeon).", "Our DFT code, r²SCAN single point with band energies (12 atoms, 126 k-points, bands at 4 k-points): 15 s on 4 vCPUs (Intel Xeon).", "Our DFT code, r²SCAN DFPT Γ-point phonons, permittivity and Born charges with their ground state (12 atoms, 72 k-points, further k-points of its own for the field's response): 29 s on 16 vCPUs (Intel Xeon).", "pydefect, finite-size charge corrections, 37 runs: 2 to 3 s each on 4 vCPUs, summing to 79 s.", "Its runs, timed or not, include those on the perfect crystal, and the semilocal search for the defect's structures."]}}